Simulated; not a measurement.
{"series": "Oxygen vacancies in amorphous In–Ga–Zn oxide (In:Ga:Zn = 4:1:1)", "what_changes": "the site, named by the metals about the O that was taken out", "about": "These values are gathered from the members' own records, and the series may have further members that aren't given here. A pair of members is compared in the methods that have both. The methods disagree on it if two put it in opposite orders, each by more than any stated margin, and it's otherwise too close to tell if one is within that margin. Signs are counted likewise. A percentage is null where the mean size is within the margin. Agreement between methods doesn't show that they're right.", "quantities": [{"quantity": "the level (+2/0) from the conduction edge, in eV"}, {"quantity": "the level (+2/0) from the conduction edge once each charge has made the most downhill of its lowest few hops, if any, in eV"}, {"quantity": "the level (+2/0) from the conduction edge with both charges at the chosen site, before any settling elsewhere, in eV"}, {"quantity": "the formation energy at charge +2, in eV", "methods_and_checks": ["Plane-wave PAW DFT, in periodic amorphous cells of about 72 metal atoms that a learned potential quenched and r²SCAN relaxed. r²SCAN found the structures, and the hybrids are single points there. DD-PBE0 has 1/ε∞ of exact exchange, and HISS is a double range-separated hybrid. \"HSE06, relaxed\" is no single point, but has each structure converged again in HSE06. At each charge DFT relaxed starting structures about the site, and for a full shell that stayed there a learned potential proposed more. The lowest form at the site was taken, which needn't be the lowest in the cell. Where hops were searched, it then settled, step by step, into any lower minimum that it reaches with its electrons kept, either over less than 0.2 eV or, if that minimum is no hop away, by a way no higher than its lowest hop. Values are for the settled form unless they say otherwise. A vacancy lies at that O site of the perfect film which is left over when all O are matched to those by the least movement, so it can move while trapped electrons stay on some of the same metals. An ionised one often settles at another site, and its main level then includes that move. Annealing, which wasn't done, would let an ionised one find lower sites and the glass close up further about it, and so raise its levels. A formation energy has the Fermi level at the conduction edge, counts O from ½O₂ and H from ½H₂ at rest, and has Kumagai and Oba's correction for a charge's images. A level (q/q′) is the Fermi level at which those charges tie. Levels are counted from the same method's conduction edge in the perfect cell, with its atoms at rest, so a negative one is in the gap and a positive one in the band. A site that has no such form, as one that traps nothing, has no value. From each method's conduction edge, 29 levels lay on average 0.57 eV higher in r²SCAN than in the RPA with G₀W₀'s edge, and 0.40 higher in HSE06 (19 and 14% of G₀W₀'s gap). DD-PBE0's and HISS's differed from the RPA's by 2 and 5% of it (root mean squares), though their gaps are 17% wider. In a larger sample r²SCAN's offset from the RPA was about 60% greater in Ga₂O₃ than in In-rich films, and HSE06's 35% (from seven and eight levels), so both probably understate a fall in levels with Ga. Shallow forms may ionise in a larger cell, and are commonest in films with little Ga. We found no measured thermodynamic level or formation energy of this defect in an amorphous film, so those and their trends with composition are unchecked. In crystalline ZnO, each method makes the vacancy deep, with no stable +1 charge, as is observed. Its filled level's depth there was 32% (1.0 eV) less than its absorption peak's energy in HSE06, which misses our bar of 0.8 eV, and 9 to 11% less in DD-PBE0 and HISS. With no bar set, 53 neutral vacancies' filled levels in amorphous InGaZnO₄ were compared with the mean optical depths of states in two sorts of transistor, which were put down to vacancies only by comparison with DFT. On average HSE06's were 17 and 31% too shallow, DD-PBE0's 36 and 13% too deep, and HISS's within 15%. HSE06's gap of amorphous InGaZnO₄ is 21% under measured ones, and DD-PBE0's and HISS's are 8 to 9% over."], "members": [{"member": "cell 1, site 126 (InGaZn2)", "r²SCAN": 3.22, "HSE06": 3.44, "DD-PBE0": 4.12, "HISS": 4.57, "HSE06, relaxed": 3.55}, {"member": "cell 1, site 134 (In2Ga2)", "note": "Its own metals are In3Ga.", "r²SCAN": 1.85, "HSE06": 2.08, "DD-PBE0": 2.76, "HISS": 3.22, "HSE06, relaxed": 2.13}, {"member": "cell 1, site 140 (InGa2)", "note": "Its own metals are In3Ga.", "r²SCAN": 2.42, "HSE06": 2.77, "DD-PBE0": 3.46, "HISS": 4.06, "HSE06, relaxed": 2.88}, {"member": "cell 1, site 98 (In4)", "r²SCAN": 2.11, "HSE06": 2.32, "DD-PBE0": 3.0, "HISS": 3.39, "HSE06, relaxed": 2.42}, {"member": "cell 2, site 130 (In3Zn)", "r²SCAN": 2.89, "HSE06": 2.95, "DD-PBE0": 3.63, "HISS": 3.93, "HSE06, relaxed": 3.03}, {"member": "cell 2, site 136 (In4)", "r²SCAN": 1.56, "HSE06": 1.89, "DD-PBE0": 2.57, "HISS": 3.05, "HSE06, relaxed": 1.96}, {"member": "cell 2, site 167 (In2Ga)", "r²SCAN": 2.5, "HSE06": 2.65, "DD-PBE0": 3.33, "HISS": 3.69, "HSE06, relaxed": 2.78}, {"member": "cell 2, site 171 (In3Ga)", "r²SCAN": 2.53, "HSE06": 2.57, "DD-PBE0": 3.24, "HISS": 3.5, "HSE06, relaxed": 2.64}, {"member": "cell 3, site 163 (In4)", "r²SCAN": 2.59, "HSE06": 2.78, "DD-PBE0": 3.47, "HISS": 3.96, "HSE06, relaxed": 2.85}, {"member": "cell 3, site 165 (In3Ga)", "r²SCAN": 2.56, "HSE06": 2.6, "DD-PBE0": 3.28, "HISS": 3.58, "HSE06, relaxed": 2.66}, {"member": "cell 3, site 166 (In2GaZn)", "r²SCAN": 1.88, "HSE06": 2.08, "DD-PBE0": 2.76, "HISS": 3.17, "HSE06, relaxed": 2.15}, {"member": "cell 3, site 84 (In3Ga)", "r²SCAN": 2.82, "HSE06": 2.95, "DD-PBE0": 3.63, "HISS": 3.96, "HSE06, relaxed": 3.01}, {"member": "cell 4, site 133 (In3Zn)", "r²SCAN": 2.77, "HSE06": 2.75, "DD-PBE0": 3.42, "HISS": 3.68, "HSE06, relaxed": 2.79}, {"member": "cell 4, site 160 (In3Ga)", "r²SCAN": 3.01, "HSE06": 3.13, "DD-PBE0": 3.81, "HISS": 4.27, "HSE06, relaxed": 3.19}, {"member": "cell 4, site 168 (In2GaZn)", "note": "Its own metals are In3Zn. Its defect led to a lower form of the cell.", "r²SCAN": 1.98, "HSE06": 2.09, "DD-PBE0": 2.77, "HISS": 3.21, "HSE06, relaxed": 2.2}, {"member": "cell 4, site 98 (In3Zn)", "r²SCAN": 3.26, "HSE06": 3.27, "DD-PBE0": 3.95, "HISS": 4.23, "HSE06, relaxed": 3.32}, {"member": "cell 5, site 103 (In4)", "note": "Its own metals are In2Zn. Its defect led to a lower form of the cell.", "r²SCAN": 1.62, "HSE06": 1.78, "DD-PBE0": 2.46, "HISS": 2.73, "HSE06, relaxed": 1.91}, {"member": "cell 5, site 151 (In2Ga)", "r²SCAN": 2.44, "HSE06": 2.64, "DD-PBE0": 3.32, "HISS": 3.78, "HSE06, relaxed": 2.71}, {"member": "cell 5, site 157 (In2Ga2)", "note": "Its own metals are In2Ga. Its defect led to a lower form of the cell.", "r²SCAN": 1.42, "HSE06": 1.55, "DD-PBE0": 2.23, "HISS": 2.56, "HSE06, relaxed": 1.62}, {"member": "cell 5, site 165 (In4)", "note": "Its own metals are In2Zn.", "r²SCAN": 1.61, "HSE06": 1.7, "DD-PBE0": 2.38, "HISS": 2.65, "HSE06, relaxed": 1.77}, {"member": "cell 6, site 143 (In3Zn2)", "r²SCAN": 3.29, "HSE06": 3.28, "DD-PBE0": 3.95, "HISS": 4.21, "HSE06, relaxed": 3.41}, {"member": "cell 6, site 170 (In3)", "r²SCAN": 2.37, "HSE06": 2.48, "DD-PBE0": 3.16, "HISS": 3.54, "HSE06, relaxed": 2.61}, {"member": "cell 6, site 173 (In2Ga)", "note": "Its defect led to a lower form of the cell.", "r²SCAN": 2.87, "HSE06": 3.08, "DD-PBE0": 3.76, "HISS": 4.19, "HSE06, relaxed": 3.21}, {"member": "cell 6, site 86 (In3Zn)", "note": "Its own metals are In2Ga.", "r²SCAN": 1.7, "HSE06": 1.61, "DD-PBE0": 2.28, "HISS": 2.43, "HSE06, relaxed": 1.72}, {"member": "cell 7, site 106 (In3)", "r²SCAN": 2.34, "HSE06": 2.66, "DD-PBE0": 3.36, "HISS": 3.96, "HSE06, relaxed": 2.76}, {"member": "cell 7, site 130 (In4)", "note": "Its defect led to a lower form of the cell.", "r²SCAN": 2.57, "HSE06": 2.73, "DD-PBE0": 3.42, "HISS": 3.88, "HSE06, relaxed": 2.8}, {"member": "cell 7, site 164 (In2GaZn)", "note": "Its defect led to a lower form of the cell.", "r²SCAN": 1.73, "HSE06": 1.8, "DD-PBE0": 2.48, "HISS": 2.84, "HSE06, relaxed": 1.86}, {"member": "cell 7, site 169 (In4)", "note": "Its defect led to a lower form of the cell.", "r²SCAN": 3.03, "HSE06": 3.1, "DD-PBE0": 3.78, "HISS": 4.15, "HSE06, relaxed": 3.18}], "agreement": {"margin": 0.05, "all methods": {"on_each_member's_sign": {"agree": 28, "disagree": 0}, "on_each_pair's_order": {"agree": 311, "disagree": 29, "too_close_to_tell": 38}}, "HSE06 against r²SCAN": {"on_each_member's_sign": {"agree": 28, "disagree": 0}, "on_each_pair's_order": {"agree": 331, "disagree": 12, "too_close_to_tell": 35}, "mean_difference": 0.135, "mean_absolute_difference_as_percent_of_the_mean_size": 6.0, "mean_absolute_difference_in_changes_between_members_as_percent_of_their_mean_size": 18.6}, "DD-PBE0 against r²SCAN": {"on_each_member's_sign": {"agree": 28, "disagree": 0}, "on_each_pair's_order": {"agree": 330, "disagree": 12, "too_close_to_tell": 36}, "mean_difference": 0.816, "mean_absolute_difference_as_percent_of_the_mean_size": 34.1, "mean_absolute_difference_in_changes_between_members_as_percent_of_their_mean_size": 19.4}, "HISS against r²SCAN": {"on_each_member's_sign": {"agree": 28, "disagree": 0}, "on_each_pair's_order": {"agree": 314, "disagree": 29, "too_close_to_tell": 35}, "mean_difference": 1.19, "mean_absolute_difference_as_percent_of_the_mean_size": 50.0, "mean_absolute_difference_in_changes_between_members_as_percent_of_their_mean_size": 36.7}, "HSE06, relaxed against r²SCAN": {"on_each_member's_sign": {"agree": 28, "disagree": 0}, "on_each_pair's_order": {"agree": 327, "disagree": 14, "too_close_to_tell": 37}, "mean_difference": 0.221, "mean_absolute_difference_as_percent_of_the_mean_size": 9.2, "mean_absolute_difference_in_changes_between_members_as_percent_of_their_mean_size": 20.1}}}, {"quantity": "the formation energy at charge 0, in eV", "methods_and_checks": ["Plane-wave PAW DFT, in periodic amorphous cells of about 72 metal atoms that a learned potential quenched and r²SCAN relaxed. r²SCAN found the structures, and the hybrids are single points there. DD-PBE0 has 1/ε∞ of exact exchange, and HISS is a double range-separated hybrid. \"HSE06, relaxed\" is no single point, but has each structure converged again in HSE06. At each charge DFT relaxed starting structures about the site, and for a full shell that stayed there a learned potential proposed more. The lowest form at the site was taken, which needn't be the lowest in the cell. Where hops were searched, it then settled, step by step, into any lower minimum that it reaches with its electrons kept, either over less than 0.2 eV or, if that minimum is no hop away, by a way no higher than its lowest hop. Values are for the settled form unless they say otherwise. A vacancy lies at that O site of the perfect film which is left over when all O are matched to those by the least movement, so it can move while trapped electrons stay on some of the same metals. An ionised one often settles at another site, and its main level then includes that move. Annealing, which wasn't done, would let an ionised one find lower sites and the glass close up further about it, and so raise its levels. A formation energy has the Fermi level at the conduction edge, counts O from ½O₂ and H from ½H₂ at rest, and has Kumagai and Oba's correction for a charge's images. A level (q/q′) is the Fermi level at which those charges tie. Levels are counted from the same method's conduction edge in the perfect cell, with its atoms at rest, so a negative one is in the gap and a positive one in the band. A site that has no such form, as one that traps nothing, has no value. From each method's conduction edge, 29 levels lay on average 0.57 eV higher in r²SCAN than in the RPA with G₀W₀'s edge, and 0.40 higher in HSE06 (19 and 14% of G₀W₀'s gap). DD-PBE0's and HISS's differed from the RPA's by 2 and 5% of it (root mean squares), though their gaps are 17% wider. In a larger sample r²SCAN's offset from the RPA was about 60% greater in Ga₂O₃ than in In-rich films, and HSE06's 35% (from seven and eight levels), so both probably understate a fall in levels with Ga. Shallow forms may ionise in a larger cell, and are commonest in films with little Ga. We found no measured thermodynamic level or formation energy of this defect in an amorphous film, so those and their trends with composition are unchecked. In crystalline ZnO, each method makes the vacancy deep, with no stable +1 charge, as is observed. Its filled level's depth there was 32% (1.0 eV) less than its absorption peak's energy in HSE06, which misses our bar of 0.8 eV, and 9 to 11% less in DD-PBE0 and HISS. With no bar set, 53 neutral vacancies' filled levels in amorphous InGaZnO₄ were compared with the mean optical depths of states in two sorts of transistor, which were put down to vacancies only by comparison with DFT. On average HSE06's were 17 and 31% too shallow, DD-PBE0's 36 and 13% too deep, and HISS's within 15%. HSE06's gap of amorphous InGaZnO₄ is 21% under measured ones, and DD-PBE0's and HISS's are 8 to 9% over."], "members": [{"member": "cell 1, site 126 (InGaZn2)", "r²SCAN": 3.9, "HSE06": 3.66, "DD-PBE0": 3.68, "HISS": 3.99, "HSE06, relaxed": 3.64}, {"member": "cell 1, site 134 (In2Ga2)", "r²SCAN": 4.49, "HSE06": 4.27, "DD-PBE0": 4.31, "HISS": 4.8}, {"member": "cell 1, site 140 (InGa2)", "r²SCAN": 3.86, "HSE06": 3.66, "DD-PBE0": 3.69, "HISS": 4.1, "HSE06, relaxed": 3.63}, {"member": "cell 1, site 98 (In4)", "note": "Its trapped form is shallow in r²SCAN.", "r²SCAN": 3.6, "HSE06": 3.61, "DD-PBE0": 3.68, "HISS": 4.42, "HSE06, relaxed": 3.53}, {"member": "cell 2, site 130 (In3Zn)", "note": "Its trapped form is shallow in r²SCAN.", "r²SCAN": 3.7, "HSE06": 3.66, "DD-PBE0": 3.72, "HISS": 4.35, "HSE06, relaxed": 3.64}, {"member": "cell 2, site 136 (In4)", "r²SCAN": 3.57, "HSE06": 3.28, "DD-PBE0": 3.31, "HISS": 3.73, "HSE06, relaxed": 3.23}, {"member": "cell 2, site 167 (In2Ga)", "r²SCAN": 3.4, "HSE06": 3.27, "DD-PBE0": 3.3, "HISS": 3.78, "HSE06, relaxed": 3.27}, {"member": "cell 3, site 163 (In4)", "note": "Its trapped form is shallow in r²SCAN.", "r²SCAN": 3.46, "HSE06": 3.26, "DD-PBE0": 3.32, "HISS": 3.86, "HSE06, relaxed": 3.23}, {"member": "cell 4, site 133 (In3Zn)", "note": "Its trapped form is shallow in r²SCAN.", "r²SCAN": 3.62, "HSE06": 3.45, "DD-PBE0": 3.52, "HISS": 4.13, "HSE06, relaxed": 3.43}, {"member": "cell 4, site 160 (In3Ga)", "r²SCAN": 3.58, "HSE06": 3.35, "DD-PBE0": 3.38, "HISS": 3.79, "HSE06, relaxed": 3.35}, {"member": "cell 4, site 168 (In2GaZn)", "note": "Its defect led to a lower form of the cell.", "r²SCAN": 3.97, "HSE06": 3.78, "DD-PBE0": 3.81, "HISS": 4.21, "HSE06, relaxed": 3.77}, {"member": "cell 4, site 98 (In3Zn)", "note": "Its trapped form is shallow in r²SCAN.", "r²SCAN": 3.78, "HSE06": 3.54, "DD-PBE0": 3.58, "HISS": 4.03, "HSE06, relaxed": 3.54}, {"member": "cell 5, site 103 (In4)", "note": "Its defect led to a lower form of the cell.", "r²SCAN": 3.76, "HSE06": 3.52, "DD-PBE0": 3.57, "HISS": 4.1, "HSE06, relaxed": 3.52}, {"member": "cell 5, site 151 (In2Ga)", "r²SCAN": 3.71, "HSE06": 3.48, "DD-PBE0": 3.5, "HISS": 3.83, "HSE06, relaxed": 3.48}, {"member": "cell 5, site 165 (In4)", "r²SCAN": 3.9, "HSE06": 3.69, "DD-PBE0": 3.73, "HISS": 4.15, "HSE06, relaxed": 3.69}, {"member": "cell 6, site 143 (In3Zn2)", "r²SCAN": 4.08, "HSE06": 3.79, "DD-PBE0": 3.83, "HISS": 4.21, "HSE06, relaxed": 3.79}, {"member": "cell 6, site 170 (In3)", "note": "Its trapped form is shallow in r²SCAN.", "r²SCAN": 3.26, "HSE06": 3.01, "DD-PBE0": 3.05, "HISS": 3.46, "HSE06, relaxed": 2.97}, {"member": "cell 6, site 173 (In2Ga)", "note": "Its defect led to a lower form of the cell.", "r²SCAN": 3.28, "HSE06": 2.95, "DD-PBE0": 2.97, "HISS": 3.23, "HSE06, relaxed": 2.98}, {"member": "cell 6, site 86 (In3Zn)", "r²SCAN": 3.7, "HSE06": 3.48, "DD-PBE0": 3.51, "HISS": 3.91, "HSE06, relaxed": 3.49}, {"member": "cell 7, site 106 (In3)", "r²SCAN": 3.19, "HSE06": 3.08, "DD-PBE0": 3.11, "HISS": 3.53, "HSE06, relaxed": 3.08}, {"member": "cell 7, site 130 (In4)", "note": "Its defect led to a lower form of the cell.", "r²SCAN": 3.25, "HSE06": 3.05, "DD-PBE0": 3.08, "HISS": 3.56, "HSE06, relaxed": 3.05}, {"member": "cell 7, site 164 (In2GaZn)", "note": "Its defect led to a lower form of the cell.", "r²SCAN": 4.03, "HSE06": 3.81, "DD-PBE0": 3.83, "HISS": 4.16, "HSE06, relaxed": 3.77}, {"member": "cell 7, site 169 (In4)", "note": "Its defect led to a lower form of the cell.", "r²SCAN": 3.6, "HSE06": 3.35, "DD-PBE0": 3.38, "HISS": 3.78, "HSE06, relaxed": 3.35}], "agreement": {"margin": 0.05, "all methods": {"on_each_member's_sign": {"agree": 23, "disagree": 0}, "on_each_pair's_order": {"agree": 180, "disagree": 29, "too_close_to_tell": 44}}, "HSE06 against r²SCAN": {"on_each_member's_sign": {"agree": 23, "disagree": 0}, "on_each_pair's_order": {"agree": 208, "disagree": 8, "too_close_to_tell": 37}, "mean_difference": -0.204, "mean_absolute_difference_as_percent_of_the_mean_size": 5.6, "mean_absolute_difference_in_changes_between_members_as_percent_of_their_mean_size": 23.0}, "DD-PBE0 against r²SCAN": {"on_each_member's_sign": {"agree": 23, "disagree": 0}, "on_each_pair's_order": {"agree": 207, "disagree": 8, "too_close_to_tell": 38}, "mean_difference": -0.167, "mean_absolute_difference_as_percent_of_the_mean_size": 4.8, "mean_absolute_difference_in_changes_between_members_as_percent_of_their_mean_size": 25.7}, "HISS against r²SCAN": {"on_each_member's_sign": {"agree": 23, "disagree": 0}, "on_each_pair's_order": {"agree": 183, "disagree": 29, "too_close_to_tell": 41}, "mean_difference": 0.279, "mean_absolute_difference_as_percent_of_the_mean_size": 7.7, "mean_absolute_difference_in_changes_between_members_as_percent_of_their_mean_size": 57.2}, "HSE06, relaxed against r²SCAN": {"on_each_member's_sign": {"agree": 22, "disagree": 0}, "on_each_pair's_order": {"agree": 189, "disagree": 4, "too_close_to_tell": 38}, "mean_difference": -0.217, "mean_absolute_difference_as_percent_of_the_mean_size": 5.9, "mean_absolute_difference_in_changes_between_members_as_percent_of_their_mean_size": 25.9}}}, {"quantity": "the barrier of the lowest hop found at charge +2 (the vacancy moves), in eV"}, {"quantity": "the barrier of the lowest hop found at charge 0 (the vacancy moves), in eV"}]}